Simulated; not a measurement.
{"formula": "LiVO2", "space_group": "C2/m", "property": "phonon spectrum", "method": {"name": "harmonic phonons by finite displacements in r²SCAN+U", "program": "The DFT code for the forces and phonopy 4.13 for the interpolation, with our own scripts for the force constants and sums", "known_error": "In our tests of r²SCAN on magnetic insulators, mostly with a U, the highest optical frequency at Γ, without any longitudinal shift, was typically 1% from the measured one and at worst 35% (17 crystals), and the entropy, which lacks the spins' part, up to 22% too low (4)."}, "notes": ["The force constants are from frozen waves at 14 distinct wavevectors, on a superlattice that is at least 10 Å across.", "The LO–TO splitting is from Born charges and ε∞ found by perturbation theory with PBEsol+U, on the crystal as relaxed in PBEsol+U, with a U of 2.4 eV on V, so the longitudinal modes and the highest frequency are less sure than the rest.", "The optical frequencies at Γ are without the shift of the longitudinal modes.", "The sums over the modes are given whether or not the crystal survives to each temperature, and leave out anharmonicity, thermal expansion and the spins' part.", "An instability between the calculated wavevectors could be missed, as could a weak one to a uniform strain.", "The Debye temperature is that of a Debye spectrum with the same mean frequency, and can lie far from the usual one, which rests on the sound waves.", "The dispersion's lines are in the reciprocal axes of the conventional cell, and run from Γ up to the wave that doubles the primitive cell. A point with * is interpolated, which is least sure for the lowest branches, and can make a real mode imaginary. At ζ = 0 the longitudinal modes have their shift for that direction.", "Wavevectors q are in the reciprocal axes of the conventional cell.", "The remaining notes are on the crystal's structure and ground state.", "In our tests on oxides, the gap in r²SCAN with a U missed measured ones by 0.5 eV on average, and was about as often too wide as too narrow.", "r²SCAN+U can choose the wrong magnetic order, or give one to a crystal that really has none.", "With a U, an order of the d orbitals can distort a crystal far more than it really does."], "caution": "Some of these results are doubtful; see the notes after them.", "structure": {"cell": {"a": 5.087, "b": 2.905, "c": 5.153, "beta": 110.09}, "sites": [["Li", "2a", 0, 0, 0], ["V", "2d", 0, 0.5, 0.5], ["O", "4i", 0.2402, 0, 0.7315]], "relaxed_in": "r²SCAN+U (U = 1 eV on V)", "starting_structure": "a calculated one from the Materials Project"}, "values": {"has_imaginary_modes": false, "highest_frequency_cm-1": 677, "optical_frequencies_at_gamma_cm-1": [233, 233, 372, 388, 393, 428, 470, 576, 595], "highest_longitudinal_frequency_at_gamma_cm-1": 677, "frequencies_at_zone_boundary_cm-1": {"q = (0, 0, 1/2)": [88, 88, 177, 218, 219, 383, 386, 432, 474, 475, 658, 669], "q = (1/2, 1/2, 1/2)": [196, 223, 242, 269, 293, 378, 386, 399, 458, 496, 569, 588], "q = (1, 0, 0)": [204, 208, 267, 269, 367, 381, 399, 401, 422, 487, 581, 590], "q = (1, 0, 1/2)": [212, 245, 262, 287, 342, 370, 411, 415, 463, 501, 542, 571], "q = (1/2, 1/2, 0)": [212, 226, 241, 264, 324, 341, 368, 450, 490, 490, 533, 564]}, "dispersion_cm-1": {"(ζ, 0, 0)": {"ζ = 0": [0, 0, 0, 233, 258, 385, 388, 393, 428, 571, 595, 663], "ζ = 1/4*": [60, 75, 133, 239, 273, 382, 394, 410, 424, 547, 585, 668], "ζ = 1/2": [138, 145, 236, 252, 318, 372, 405, 414, 431, 506, 551, 665], "ζ = 3/4*": [193, 193, 264, 269, 356, 366, 404, 417, 422, 489, 543, 635], "ζ = 1": [204, 208, 267, 269, 367, 381, 399, 401, 422, 487, 581, 590]}, "(0, ζ, 0)": {"ζ = 0": [0, 0, 0, 233, 249, 372, 388, 393, 470, 576, 595, 628], "ζ = 1/4*": [110, 138, 236, 252, 294, 371, 408, 419, 442, 523, 550, 640], "ζ = 1/2": [196, 204, 237, 304, 331, 377, 383, 405, 450, 480, 516, 595], "ζ = 3/4*": [207, 245, 259, 298, 353, 367, 411, 427, 464, 491, 521, 559], "ζ = 1": [204, 208, 267, 269, 367, 381, 399, 401, 422, 487, 581, 590]}, "(0, 0, ζ)": {"ζ = 0": [0, 0, 0, 233, 233, 388, 393, 428, 470, 555, 595, 673], "ζ = 1/8*": [31, 33, 63, 231, 231, 387, 392, 429, 471, 537, 611, 673], "ζ = 1/4*": [59, 61, 120, 226, 226, 385, 389, 431, 472, 508, 634, 673], "ζ = 3/8*": [80, 81, 161, 221, 221, 383, 387, 432, 473, 484, 651, 671], "ζ = 1/2": [88, 88, 177, 218, 219, 383, 386, 432, 474, 475, 658, 669]}}, "density_of_states": {"bin_width_cm-1": 40, "percent_of_modes": [0, 0, 1, 3, 6, 9, 11, 6, 6, 12, 13, 8, 7, 6, 5, 4, 1]}, "mean_frequency_cm-1": 374, "mean_frequency_by_element_cm-1": {"Li": 333, "V": 292, "O": 436}, "debye_temperature_of_the_mean_frequency_K": 718, "widest_gap_cm-1": 0, "zero_point_energy_meV_per_atom": 69.6, "vibrational_free_energy_meV_per_atom": {"50 K": 70, "100 K": 69, "200 K": 63, "298 K": 51, "600 K": -23, "1000 K": -177}, "vibrational_entropy_J_per_K_mol_atoms": {"50 K": 0.3, "100 K": 2.2, "200 K": 8.9, "298 K": 15.6, "600 K": 30.5, "1000 K": 42.7}, "isochoric_heat_capacity_J_per_K_mol_atoms": {"50 K": 1.0, "100 K": 5.4, "200 K": 14.3, "298 K": 18.9, "600 K": 23.2, "1000 K": 24.3}, "isochoric_specific_heat_at_298_K_J_per_g_K": 0.841, "mean_on_site_force_constant_N_per_m": {"Li": 49, "V": 313, "O": 193}, "rms_displacement_along_one_axis_at_298_K_Å": {"Li": 0.117, "V": 0.06, "O": 0.071}, "rms_displacement_along_one_axis_at_0_K_Å": {"Li": 0.089, "V": 0.038, "O": 0.053}, "rms_displacement_by_axis_at_298_K_Å": {"Li": {"a": 0.124, "b": 0.123, "c": 0.108}, "V": {"a": 0.058, "b": 0.056, "c": 0.065}, "O": {"a": 0.072, "b": 0.068, "c": 0.074}}}, "ground_state": {"method": "r²SCAN+U", "program": "dft", "energy_above_hull_meV_per_atom": 0, "magnetic_order": "antiferromagnetic", "kind_of_order_is_decided_in_this_method": false}, "notes_on_the_results": {"notes": ["The zone's boundary is listed only where a wave doubles the cell. The softest mode there has 64% of its kinetic energy on V and 36% on O, and moves the atoms mostly along a.", "The spectrum has no gap wider than 6 cm⁻¹.", "The forces are those of its calculated antiferromagnetic order at 0 K.", "Its d or f orbitals are ordered, and how its modes split depends on which of their states the search found.", "The remaining notes are on the crystal's structure and ground state.", "The crystal's relaxation began in space group R-3m with 4 atoms in the primitive cell, and didn't keep that symmetry.", "The magnetic order is undecided, since the states that were compared may fill their orbitals differently."]}, "run_times": {"this_property": ["r²SCAN+U single point (8 atoms, 384 k-points, spin-polarised): 14 s on 4 vCPUs (AMD EPYC).", "r²SCAN+U single point, 80 runs (spin-polarised): from 9 s (8 atoms, 384 k-points) to 1.9 min (32 atoms, 96 k-points) on 16 vCPUs (AMD EPYC), summing to 60 min.", "PBEsol+U single point, 5 runs (8 atoms, spin-polarised): from 6 s (80 k-points, light settings) to 13 s (560 k-points) on 4 vCPUs (AMD EPYC), summing to 41 s.", "PBEsol+U search for the lowest filling of the orbitals, 2 runs (8 atoms, 45 k-points, spin-polarised, light settings): 2 to 10 s each on 4 vCPUs (AMD EPYC).", "PBEsol+U relaxation (8 atoms, 120 k-points, spin-polarised, 8 steps): 15 s on 4 vCPUs (AMD EPYC).", "PBEsol+U single point with band energies (8 atoms, 560 k-points, bands at 446 k-points, spin-polarised): 12 s on 16 vCPUs (AMD EPYC).", "PBEsol+U single point with band energies, 2 runs (8 atoms, 560 k-points, spin-polarised): 13 s (bands at 33 k-points) and 14 s (bands at 23 k-points) on 4 vCPUs (AMD EPYC).", "PBEsol+U DFPT permittivity and Born charges with their ground state (8 atoms, 324 k-points, 360-point k-mesh for the field's response in a reduced basis, 1,344-point k-mesh for the sum of the electric susceptibility, spin-polarised): 2.5 min on 16 vCPUs (AMD EPYC).", "phonopy, phonon spectrum and thermal properties from given force constants (4 atoms): 3 s on 4 vCPUs (AMD EPYC).", "phonopy, phonon density of states from given force constants (4 atoms): 2 s on 4 vCPUs (AMD EPYC).", "phonopy, phonon dispersion from given force constants (4 atoms): 1 s on 4 vCPUs (AMD EPYC).", "Together these used 17 vCPU-hours."]}}